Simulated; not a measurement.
{"formula": "FeCr3(PO4)6", "space_group": "P1", "property": "orbital make-up of the electronic states", "method": {"name": "r²SCAN+U (U = 2.5 eV on Fe and 1 eV on Cr), with Löwdin's projections of the states", "program": "our DFT code", "known_error": "In our tests on eleven compounds of Cr to Ni, VASP's U, which acts on other orbitals than our DFT code's, gave the d states 1 to 9 points more of the valence edge, in one made the lowest empty state another band's, and moved the d states' centre up by up to 0.4 eV and the anion's p down by up to 0.6 in the five where those were compared, while another choice of orbitals often changes a share by 10 to 60% of itself."}, "notes": ["Our DFT code projects the states on free atoms' orbitals, made orthogonal by Löwdin's method, and our own script averages over energy, so counts and shares are approximate.", "A shell's centre is the mean energy of the middle 80% of its filled states, over all its element's atoms, and its marks are the means around their 10% and 90% points. Its count includes its share of the bonds, so a formally empty shell has one too.", "What a shell has below the lowest energy that is counted, as in the 2s bands of N, O and F, is left out, so its count can be short.", "Energies are from the Fermi level, and states are counted down to −12 eV. A shell may have gaps between its marks, so its centre is a mean and needn't be a level. Weight in a distant band can pull a mark far out, and the centre too.", "The U lowers the filled states of the shell that it acts on and raises the empty ones, so these figures depend on its size.", "Densities of states are of both spins, and are converged to about 5%, except beside narrow peaks and in dips. Those at the Fermi level are averaged over about 0.1 eV, so beside a steep edge they take in its tail.", "The rest of the states lies in shells that aren't named, such as most elements' outer s, or in no orbital, as between the atoms. Most metals' empty p shells aren't projected on, so their neighbours' counts and shares take in part of that weight.", "The remaining notes are on the crystal's structure and ground state.", "r²SCAN+U can choose the wrong magnetic order, or give one to a crystal that really has none.", "With a U, an order of the d orbitals can distort a crystal far more than it really does."], "caution": "The crystal's structure or ground state is in some doubt; see the notes after the results.", "values": {"filled_shells": {"Fe 3d": {"electrons_per_atom": 5.6, "centre_eV": -5.92, "lower_mark_eV": -7.8, "upper_mark_eV": -2.1}, "Cr 3d": {"electrons_per_atom": 3.9, "centre_eV": -3.83, "lower_mark_eV": -7.4, "upper_mark_eV": -0.7}, "P 3p": {"electrons_per_atom": 1.0, "centre_eV": -5.39, "lower_mark_eV": -7.1, "upper_mark_eV": -2.3}, "O 2p": {"electrons_per_atom": 4.9, "centre_eV": -3.27, "lower_mark_eV": -7.1, "upper_mark_eV": -0.8}}, "states_at_the_fermi_level_per_eV_per_atom": 0.21, "mean_states_per_eV_per_atom_in_ranges_from_the_fermi_level": {"−1.5 to 0 eV": 0.61, "−0.3 to 0 eV": 0.33, "0 to 0.3 eV": 0.21, "0 to 1.5 eV": 0.12}, "shares_at_the_fermi_level_percent": {"O 2p": 71, "Cr 3d": 24, "Fe 3d": 2, "P 3p": 1, "the rest": 3}, "states_at_the_fermi_level_per_eV_per_atom_of_its_element": {"Fe 3d": 0.12, "Cr 3d": 0.58, "P 3p": 0.008, "O 2p": 0.21}}, "structure": {"cell": {"a": 8.216, "b": 8.237, "c": 8.579, "alpha": 61.45, "beta": 61.65, "gamma": 60.1}, "sites": [["Fe", "1a", 0, 0, 0], ["Cr", "1a", 0.2842, 0.2867, 0.1416], ["Cr", "1a", 0.5063, 0.5013, 0.4925], ["Cr", "1a", 0.7776, 0.7836, 0.6574], ["P", "1a", 0.1123, 0.6648, 0.8248], ["P", "1a", 0.1742, 0.6121, 0.3243], ["P", "1a", 0.3978, 0.1098, 0.8247], ["P", "1a", 0.6116, 0.8908, 0.3224], ["P", "1a", 0.667, 0.398, 0.8265], ["P", "1a", 0.8909, 0.1767, 0.3216], ["O", "1a", 0.0139, 0.6375, 0.5069], ["O", "1a", 0.0981, 0.16, 0.2911], ["O", "1a", 0.1172, 0.4736, 0.9871], ["O", "1a", 0.1315, 0.8225, 0.8502], ["O", "1a", 0.164, 0.456, 0.2831], ["O", "1a", 0.1701, 0.8031, 0.1629], ["O", "1a", 0.1952, 0.1333, 0.8456], ["O", "1a", 0.2662, 0.6273, 0.642], ["O", "1a", 0.38, 0.5314, 0.3463], ["O", "1a", 0.4107, 0.1269, 0.989], ["O", "1a", 0.4596, 0.0983, 0.2891], ["O", "1a", 0.4665, 0.4177, 0.9806], ["O", "1a", 0.4701, 0.2608, 0.6415], ["O", "1a", 0.53, 0.7454, 0.3455], ["O", "1a", 0.5456, 0.9027, 0.813], ["O", "1a", 0.6343, 0.4669, 0.6386], ["O", "1a", 0.6434, 0.8355, 0.5089], ["O", "1a", 0.7385, 0.5456, 0.8112], ["O", "1a", 0.7443, 0.3818, 0.3438], ["O", "1a", 0.8083, 0.8611, 0.1696], ["O", "1a", 0.8171, 0.1912, 0.8548], ["O", "1a", 0.8344, 0.0187, 0.5038], ["O", "1a", 0.8707, 0.1695, 0.1591], ["O", "1a", 0.9089, 0.7426, 0.7975]], "relaxed_in": "r²SCAN+U (U = 2.5 eV on Fe and 1 eV on Cr)", "starting_structure": "a calculated one from the Alexandria database"}, "ground_state": {"method": "r²SCAN+U", "program": "our DFT code", "energy_above_hull_meV_per_atom": 94, "magnetic_order": "ferromagnetic"}, "notes_on_the_results": {"notes": ["Within 1.5 eV of the Fermi level the density of states, per eV and atom and averaged over about 0.1 eV, is highest (0.76) at the lower end of that range. Within 1.5 eV of the Fermi level it is lowest (0.000) at +1.35 eV.", "The remaining notes are on the crystal's structure and ground state.", "The crystal's relaxation began in space group R3 with 34 atoms in the primitive cell, and didn't keep that symmetry.", "The electrons with a U may settle in several states, and this is the lowest that a search found in this cell.", "The crystal comes out as a metal with its U, which suits insulators: a U favours moments, and an order of charges or orbitals that would open a gap can be missed."]}, "run_times": {"this_property": ["Our DFT code, r²SCAN+U single point with density of states (34 atoms, 180 k-points, 900-point k-mesh for the density of states, spin-polarised): 19 min on 16 vCPUs (AMD EPYC)."]}}